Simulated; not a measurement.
{"formula": "Li3SnSiO4(BO3)", "space_group": "P2_1/m", "property": "spin–orbit splittings at the band edges", "method": {"name": "r²SCAN with spin–orbit coupling", "program": "dft", "known_error": "In our tests on 11 semiconductors with no atom heavier than tellurium, r²SCAN's split-off energies were typically 5% under the measured ones (in Carrier and Wei, arXiv:cond-mat/0403409), while its gaps are usually too narrow, and its spin splittings have had only one test against measurement (Sakano et al., arXiv:1205.3005)."}, "notes": ["The bands, and so the gap, were made self-consistent with spin–orbit coupling, with no atom moved.", "The crystal has an inversion, which with time reversal keeps every level twofold, so no band's spins are split.", "Coordinates of k are in the reciprocal axes of the conventional cell.", "The remaining notes are on the crystal's structure and ground state.", "The gap in r²SCAN is typically 20 to 30% too narrow, by our tests."], "values": {"r²SCAN_gap_without_the_coupling_eV": 4.49, "r²SCAN_gap_with_the_coupling_eV": 4.5, "valence_top_at": "near k = (0.21, 0.38, −0.21)", "conduction_bottom_at": "Γ", "valence_spin_splitting_meV": 0, "valence_spin_splitting_coefficient_α_eV_Å": 0, "conduction_spin_splitting_meV": 0, "conduction_spin_splitting_coefficient_α_eV_Å": 0}, "structure": {"cell": {"a": 5.112, "b": 6.495, "c": 8.403, "beta": 96.23}, "sites": [["Li", "2e", 0.2184, 0.25, 0.0993], ["Li", "4f", 0.2736, 0.5162, 0.7515], ["Sn", "2e", 0.7925, 0.25, 0.68], ["Si", "2e", 0.2625, 0.25, 0.4197], ["B", "2e", 0.6839, 0.25, 0.9678], ["O", "2e", 0.1434, 0.25, 0.5896], ["O", "2e", 0.4977, 0.25, 0.8306], ["O", "2e", 0.5836, 0.25, 0.4588], ["O", "2e", 0.6097, 0.25, 0.1162], ["O", "2e", 0.9407, 0.25, 0.9272], ["O", "4f", 0.1622, 0.0597, 0.3027]], "relaxed_in": "r²SCAN", "starting_structure": "a calculated one from the Alexandria database"}, "ground_state": {"method": "r²SCAN", "program": "dft", "energy_above_hull_meV_per_atom": 69, "magnetic_order": "none"}, "notes_on_the_results": {"notes": ["Without the coupling, neither edge is a threefold level that lies clear of the other bands, so no split-off energy is given."]}, "run_times": {"this_property": ["r²SCAN+SOC single point with band energies (26 atoms, 36 k-points, with a search for the band edges over many further k-points): 27 s on 16 vCPUs (Intel Xeon)."]}}